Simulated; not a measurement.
{"formula": "Rb2BaPuF8", "space_group": "I-4m2", "property": "magnetic ground state among collinear orders", "method": {"name": "r²SCAN+U (U = 1 eV on Pu)", "program": "dft", "known_error": "Our tests don't give its error for the magnetic order of a compound of Np or Pu, and it can choose the wrong order, or give one to a crystal that really has none."}, "notes": ["The moments are spins alone, and a site's is that within a sphere whose radius is about 0.4 of its atom's shortest bond.", "The values with spin–orbit coupling rest on a further run, with no atom moved and the spins started along c. All the others leave it out. A small change in an actinide's spin doesn't show that the coupling matters little.", "The moments on plutonium are the spins alone, without the orbital moment, which opposes the spin and is usually as large or larger. The real moments on plutonium, and their order, may be quite different, or they may vanish.", "With spin–orbit coupling a gap in r²SCAN+U is usually too narrow, so it needn't be nearer the real one than the gap without."], "caution": "Some of these results are doubtful; see the notes after them.", "values": {"magnetic_order": "ferromagnetic", "kind_of_order_is_decided_in_this_method": false, "net_moment_μB_per_formula_unit": 4.0, "magnetisation_T": 0.21, "site_moments_μB": {"Pu": 3.6}, "with_spin_orbit": {"sizes_of_spin_moments_μB": {"Pu": 3.45}, "net_spin_moment_μB_per_formula_unit": 3.85}, "without_it_on_the_same_k_points": {"sizes_of_spin_moments_μB": {"Pu": 3.6}, "net_spin_moment_μB_per_formula_unit": 4.0}, "list_of_orders": [{"order": "spins opposed in none of the Pu–Pu pairs at 6.19 Å and all at 7.31 Å", "energy_meV_per_magnetic_atom": -0.1}, {"order": "spins opposed in all of the Pu–Pu pairs at 6.19 Å and half at 7.31 Å", "energy_meV_per_magnetic_atom": -0.1}, {"order": "parallel spins", "energy_meV_per_magnetic_atom": 0}, {"order": "spins opposed in half of the Pu–Pu pairs at 6.19 Å and half at 7.31 Å", "energy_meV_per_magnetic_atom": 0.0}]}, "structure": {"cell": {"a": 6.187, "c": 11.705}, "sites": [["Rb", "2a", 0, 0, 0], ["Rb", "2c", 0, 0.5, 0.25], ["Ba", "2b", 0, 0, 0.5], ["Pu", "2d", 0, 0.5, 0.75], ["F", "16j", 0.2063, 0.2811, 0.6369]], "relaxed_in": "r²SCAN+U (U = 1 eV on Pu)", "starting_structure": "a calculated one from the Alexandria database"}, "ground_state": {"method": "r²SCAN+U", "program": "dft", "energy_above_hull_meV_per_atom": 7}, "notes_on_the_results": {"notes": ["By their coarse meshes of k-points, the list's energies can be several meV off.", "The lowest orders that were compared lie within 1 meV per magnetic atom of each other, so in this method the crystal would order only below about 10 K, if at all, unless other pairs of spins couple more strongly.", "The magnetic order is undecided, since the lowest states are too close to rank with confidence. One of them has opposed spins and no net moment, and the values are for another.", "This is the lowest state found from six collinear starts. The list's distances and energies, per Pu, are from rougher runs with fewer k-points, on the structure relaxed from parallel spins. With the full k-points, and relaxed only where that promised a gain, the best other state lies within 0.1 meV per Pu of it.", "An order of the f orbitals shifts atoms by up to 0.03 Å, which is averaged out in the structure that is given. Before that averaging, Pu has 8 F (4 at 2.27, 2 at 2.28 and 2 at 2.31 Å).", "The electrons with a U may settle in several states, and this is the lowest that a search found in this cell. The orbitals with a U have less symmetry than the starting structure, and the atoms were free to follow. A run that starts from free atoms' orbitals, with high parallel spins, ends instead in another insulating state. That lies 5 meV per atom above the lowest state that a search of the orbitals finds, with both on a starting guess that a learned potential had relaxed and DFT hadn't."]}}